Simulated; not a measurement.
{"formula": "MgCo5(P2O7)4", "space_group": "P-1", "property": "refractive index and optical absorption", "method": {"name": "r²SCAN+U by independent particles, moved to HSE06's gap, without excitons, local fields, phonons or spin–orbit coupling", "program": "dft", "known_error": "We have no test on magnets, and in our tests on 54 other crystals with direct gaps over 1.2 eV, it missed the refractive index measured below the gap by 3% on average."}, "notes": ["In a magnet one shift for all transitions is crude, and those within an ion's own shell, which colour many such crystals, are missing.", "HSE06 can hold up moments and open a false gap in a compound that is really a metal, as many with one d electron or a mixed valence are.", "The onsets share the error of HSE06's gap. In our tests on 44 magnetic insulators of 3d metals, HSE06 missed the measured gap, mostly an edge of absorption, by 0.7 eV on average, and was usually too wide.", "The remaining notes are on the crystal's structure and ground state.", "In our tests on oxides, the gap in r²SCAN with a U missed measured ones by 0.5 eV on average, and was about as often too wide as too narrow.", "r²SCAN+U can choose the wrong magnetic order, or give one to a crystal that really has none."], "caution": "Some of these results are doubtful; see the notes after them.", "structure": {"cell": {"a": 7.196, "b": 7.896, "c": 9.986, "alpha": 71.89, "beta": 89.13, "gamma": 86.81}, "sites": [["Mg", "1a", 0, 0, 0], ["Co", "1b", 0, 0, 0.5], ["Co", "2i", 0.2356, 0.3487, 0.4385], ["Co", "2i", 0.2701, 0.3735, 0.8983], ["P", "2i", 0.007, 0.2702, 0.1912], ["P", "2i", 0.2321, 0.049, 0.7538], ["P", "2i", 0.3087, 0.6876, 0.1966], ["P", "2i", 0.3378, 0.7046, 0.4839], ["O", "2i", 0.0652, 0.9113, 0.8251], ["O", "2i", 0.0936, 0.2072, 0.3409], ["O", "2i", 0.1595, 0.6044, 0.8159], ["O", "2i", 0.1479, 0.1473, 0.6039], ["O", "2i", 0.1491, 0.3234, 0.077], ["O", "2i", 0.198, 0.1658, 0.8512], ["O", "2i", 0.2136, 0.8638, 0.4874], ["O", "2i", 0.1796, 0.5374, 0.2676], ["O", "2i", 0.2049, 0.85, 0.107], ["O", "2i", 0.2429, 0.528, 0.5382], ["O", "2i", 0.4043, 0.7312, 0.3276], ["O", "2i", 0.411, 0.9521, 0.7565], ["O", "2i", 0.4838, 0.2939, 0.4345], ["O", "2i", 0.471, 0.6227, 0.1238]], "relaxed_in": "r²SCAN+U (U = 2.3 eV on Co)", "starting_structure": "a calculated one from the Materials Project"}, "values": {"refractive_index_at_long_wavelengths": 2.76, "electronic_permittivity": 7.64, "refractive_index_at_589_nm": 1.8, "refractive_index_at_589_nm_by_polarisation": {"at 38° from c": 1.44, "at 23° from b": 1.92, "at 24° from a": 2.01}, "birefringence_at_long_wavelengths": 2.044, "birefringence_at_589_nm": 0.576, "abbe_number": null, "onset_of_direct_absorption_at_1_per_μm_eV": 0.39, "onset_above_band_gap_eV": 0.01, "onset_of_direct_absorption_at_10_per_μm_eV": 0.39, "direct_absorption_at_589_nm_per_μm": 7.2, "efficiency_of_an_ideal_solar_cell_0.5_μm_thick_by_direct_absorption_percent": 6.3}, "ground_state": {"method": "r²SCAN+U", "program": "dft", "energy_above_hull_meV_per_atom": 100, "magnetic_order": "antiferromagnetic", "kind_of_order_is_decided_in_this_method": false}, "notes_on_the_results": {"notes": ["Every transition is moved up by 0.15 eV, which makes the least direct gap 0.39 eV, as in HSE06. That is also its band gap.", "The transition across r²SCAN+U's least direct gap is weak: its Kane energy 2|p|²/m is 0.04 eV, as a mean over polarisations. No transition at that point up to 3.0 eV higher has a mean Kane energy of 1 eV. But absorption is strong just above that gap, so the transition across the least direct gap doesn't describe the edge.", "Some polarisation reaches 1 per μm at 0.39 eV, and at 1.09 eV all of them do, a spread of 0.69 eV. The first polarisation lies at 40° from a and the last at 17° from c, 68° apart. In between, the strongest absorption falls back to 0.30 per μm, at 1.00 eV.", "Up to 7 eV, the mean ε₂, smoothed by 0.1 eV, has peaks of 0.78 at 1.2 eV and 1.6 at 3.0 eV.", "Light of 589 nm lies above the direct gap, so the index there is the real part of a complex one, which we haven't tested and which can change fast with the wavelength. The mean index doesn't rise from 656 nm to 486, where it is 1.93 and 1.85, so it has no Abbe number.", "Sunlight (AM1.5G) offers 67.1 mA/cm² above the band gap of 0.39 eV, of which a film 500 nm thick on a mirror, with no reflection at its front, absorbs 49.4. With only the radiative loss of a perfect absorber with that gap, a film's efficiency would be 6.3%.", "Where absorption is strong near so narrow a direct gap, a small error in that gap changes the index greatly, even at long wavelengths. So the index, the permittivity and any birefringence may be far off."]}, "run_times": {"this_property": ["HSE06 single point with band energies, 3 runs (84 atoms, 6 k-points, spin-polarised): from 2.5 min (bands at 3 k-points) to 5.6 min (bands at 7 k-points) on 32 vCPUs (Intel Xeon), summing to 11 min.", "PBEsol+U single point, 2 runs (84 atoms, 4 k-points, spin-polarised): 14 to 19 s each on 16 vCPUs (Intel Xeon).", "PBEsol+U search for the lowest filling of the orbitals (84 atoms, 4 k-points, spin-polarised, light settings): 6.9 min on 16 vCPUs (Intel Xeon).", "r²SCAN+U single point with independent-particle optics (84 atoms, 48 k-points, 589 bands, k·p interpolation between the k-points, spin-polarised): 12 min on 16 vCPUs (Intel Xeon).", "r²SCAN+U single point with independent-particle optics (84 atoms, 48 k-points, 1 k-point for the optics, 144 empty bands, spin-polarised): 30 min on 16 vCPUs (Intel Xeon).", "Together these used 19 vCPU-hours."]}}